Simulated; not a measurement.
{"material": "amorphous La₅₈Hf₄₂ oxide", "nominal_atomic_percent": {"Hf": 15.5, "La": 21.4, "O": 63.1}, "how_its_cells_were_made": "The learned potential PET-MAD-S 1.6 cooled 6 melts of about 102 atoms (starting temperature 4300 to 4500 K) at 95 to 99 K/ps, with its pressure corrected to DFT's, to 45% of their starting temperature, and then to 300 K in a few ps. VASP, in r²SCAN+rVV10 without spin, then relaxed each glass's atoms and volume at 0 K. Springs kept the hot anions from pairing. So fast a quench leaves more disorder than a real glass has, and the composition may really crystallise or unmix.", "cell": "Number 5 of 6. One cell's values scatter about the glass's.", "atoms_in_the_cell": {"Hf": 16, "La": 22, "O": 65}, "structure": {"method": "A learned potential's quench, last relaxed in r²SCAN+rVV10 by our DFT code.", "cubic_cell_side_angstrom": 11.613, "positions_angstrom": {"Hf": [[8.98, 3.94, 3.42], [10.74, 1.65, 5.14], [1.15, 2.39, 10.3], [9.4, 10.08, 11.21], [5.37, 8.57, 3.92], [7.31, 9.79, 8.83], [9.64, 3.53, 10.98], [3.73, 4.73, 0.28], [11.43, 5.88, 5.29], [5.59, 4.64, 3.62], [9.83, 6.41, 0.38], [9.3, 0.82, 9.05], [6.63, 10.32, 1.29], [6.71, 2.53, 1.48], [1.2, 8.53, 7.4], [5.36, 0.52, 3.86]], "La": [[0.68, 8.38, 10.75], [7.98, 6.74, 5.46], [6.59, 4.09, 9.84], [10.37, 0.86, 1.78], [3.03, 6.27, 5.54], [4.44, 8.47, 11.06], [2.19, 7.4, 2.16], [2.36, 11.31, 0.9], [1.36, 0.35, 7.91], [0.4, 4.43, 1.87], [10.27, 8.81, 2.84], [7.67, 2.88, 6.67], [1.77, 5.29, 8.75], [1.95, 10.79, 4.22], [3.81, 2.79, 7.0], [6.67, 6.5, 1.15], [5.05, 0.88, 9.98], [9.47, 6.44, 8.74], [5.54, 6.8, 8.05], [8.25, 10.86, 5.31], [2.65, 2.42, 3.55], [4.42, 10.1, 6.96]], "O": [[10.98, 2.87, 3.36], [9.72, 4.51, 1.31], [5.31, 5.99, 10.73], [2.51, 9.12, 0.42], [7.8, 2.83, 11.46], [5.13, 3.15, 11.58], [9.93, 8.01, 10.7], [6.3, 6.71, 3.64], [4.6, 5.51, 1.98], [9.54, 3.28, 5.34], [0.6, 7.67, 5.64], [5.52, 7.85, 5.89], [5.29, 2.69, 3.05], [8.92, 8.69, 4.68], [3.95, 1.34, 5.15], [8.92, 2.91, 9.11], [8.71, 10.39, 1.55], [10.26, 0.03, 4.12], [9.56, 0.95, 6.83], [7.3, 4.39, 4.76], [11.31, 1.31, 9.27], [3.51, 7.96, 3.92], [7.78, 7.94, 8.14], [2.97, 7.75, 7.61], [2.42, 0.98, 10.61], [3.62, 0.4, 2.7], [0.96, 9.25, 2.94], [6.57, 10.28, 3.44], [9.34, 10.32, 9.1], [11.23, 10.12, 0.44], [1.81, 2.81, 8.41], [7.24, 0.31, 9.2], [5.53, 8.59, 1.7], [11.58, 6.88, 1.24], [10.87, 5.07, 10.41], [2.21, 4.03, 10.71], [7.35, 9.51, 11.05], [1.01, 1.33, 5.61], [8.45, 2.17, 2.53], [5.34, 9.11, 9.0], [6.83, 1.13, 5.11], [6.78, 10.34, 7.0], [1.3, 5.69, 3.74], [4.09, 4.32, 4.91], [0.29, 7.19, 8.64], [4.92, 10.73, 11.61], [2.73, 6.53, 11.5], [9.94, 5.72, 3.84], [1.94, 10.18, 6.43], [1.19, 4.98, 6.45], [8.73, 7.44, 1.61], [3.88, 5.14, 7.72], [4.43, 10.35, 4.68], [11.3, 2.61, 0.16], [2.6, 3.77, 1.69], [7.26, 5.21, 7.74], [9.92, 6.12, 6.57], [1.09, 9.82, 8.96], [3.75, 0.43, 8.12], [6.27, 0.61, 1.77], [9.42, 0.5, 11.07], [8.33, 5.49, 10.84], [1.03, 0.8, 2.47], [5.69, 2.63, 8.27], [7.17, 4.44, 2.2]]}}, "density": {"method": "The volume that VASP's r²SCAN+rVV10 gave after the learned potential's quench.", "known_error": "It was 4% from the measured density (root mean square) in 45 oxide glasses and dense films.", "g_per_cm3": 7.37}, "thermal_conductivity": {"method": "Calculated by the harmonic theory of Allen and Feldman, in r²SCAN+rVV10 without spin, by our plane-wave PAW DFT code. That relaxed the cell's atoms again at its volume, to 0.003 eV/Å, and found its force constants by perturbation theory, at 500 eV and Γ. They were interpolated to 4×4×4 wavevectors, with the long-ranged forces of the Born charges. A mode's diffusivity sums its couplings to the others by the heat flux, and we gave that sum's delta function a Gaussian's standard deviation of 0.86 meV, which is four spacings of the lower half of the modes. The modes have Bose–Einstein statistics, and the structure is frozen at every temperature. Anharmonicity, the long free paths of sound waves, any electrons' heat and a film's interfaces are left out.", "known_error": "It usually reads low, and it failed its check on films. For about 55 bulk oxide glasses at room temperature, it gave a median 0.8 of the measured value, and 0.65 to 1.1 for eight in ten. About a quarter of those were measured as diffusivities, which we multiplied by our own heat capacities. For 19 oxide and nitride films the median was 0.8 too, but that range was 0.5 to 1.6, and it predicted the changes between one laboratory's films no better than assuming none. In–Zn and In–Ga–Zn oxides read 0.45 to 0.75, and no oxide of Hf or Zr could be checked. Other temperatures are nearly unchecked, and the cold values can be much lower still, as Si₃N₄'s was at 100 K.", "cautions": ["Some of these results are doubtful; see the notes after them."], "at_300_k_w_per_m_k": 0.767, "along_x_y_and_z_at_300_k_w_per_m_k": [0.79, 0.758, 0.754], "by_temperature_w_per_m_k": {"100 K": 0.433, "150 K": 0.57, "200 K": 0.663, "250 K": 0.725, "300 K": 0.767, "400 K": 0.818, "500 K": 0.844, "600 K": 0.86}, "notes_on_the_results": {"cautions": ["In this cell, some interpolated modes away from Γ are imaginary, and are left out."]}}, "dielectric_response": {"method": "Perturbation theory in r²SCAN+rVV10 by our DFT code, on a shifted 2×2×2 mesh, with the ions' part from the harmonic modes at Γ. One soft mode can dominate that part in a cell.", "known_error": "These weren't themselves checked against measurements. In 356 oxide cells both constants were a median 2% above those of a method in VASP, whose static constant erred by about 25% against measured oxides. That one was 1.6 to 1.8 times too high for five of nine films with much La or Zr, and only 0.4 to 0.6 of the four highest measured constants, those of Nb₂O₅, SrTa₂O₆, LaLuO₃ and a bismuth borate.", "electronic_dielectric_constant": 4.25, "static_dielectric_constant": 24.8, "mean_born_charges_e": {"Hf": 4.79, "La": 4.17, "O": -2.59}}, "run_times": ["r²SCAN+rVV10 relaxation, perturbation theory with a field and Allen–Feldman sums in our DFT code (103 atoms): 1,010 s on 16 vCPUs (AMD EPYC)."]}